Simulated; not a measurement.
{"formula": "Rb2EuMgBi2", "space_group": "P-4m2", "property": "magnetic ground state among collinear orders", "method": {"name": "r²SCAN+rVV10", "program": "dft", "known_error": "On compounds whose moments are Eu's in our tests, it told rightly whether a magnet has a net moment or is an antiferromagnet in 40 of 65, gave a net moment to 25 of the 51 antiferromagnets, and gave moments to all 6 that have no magnetic order. Its competing phases and elements may have used any of our builds. Put on one zero, their energies agreed within 0.13 meV per atom in nine of ten, but about one magnetic run in fifty ended in another state."}, "notes": ["The moments are spins alone, and a site's is that within a sphere whose radius is about 0.4 of its atom's shortest bond.", "The values with spin–orbit coupling rest on a further run, with no atom moved and the spins started along c. All the others leave it out.", "r²SCAN can make the volume of a compound of divalent Eu 5% too small.", "r²SCAN puts europium's filled 4f states too high, so the real gap may be much wider than r²SCAN's.", "With spin–orbit coupling a gap in r²SCAN+rVV10 is usually too narrow, so it needn't be nearer the real one than the gap without."], "caution": "Some of these results are doubtful; see the notes after them.", "values": {"magnetic_order": "antiferromagnetic", "kind_of_order_is_decided_in_this_method": true, "net_moment_μB_per_formula_unit": 0.0, "site_moments_μB": {"Eu": [6.89, -6.89]}, "with_spin_orbit": {"sizes_of_spin_moments_μB": {"Eu": 6.86}}, "without_it_on_the_same_k_points": {"sizes_of_spin_moments_μB": {"Eu": 6.89}}, "list_of_orders": [{"order": "the ground state's order (spins opposed in all of the Eu–Eu pairs at 5.23 Å and all at 8.72 Å)", "energy_meV_per_magnetic_atom": -6.4}, {"order": "spins opposed in all of the Eu–Eu pairs at 5.23 Å and none at 8.72 Å", "energy_meV_per_magnetic_atom": -5.9}, {"order": "spins opposed in half of the Eu–Eu pairs at 5.23 Å and all at 8.72 Å", "energy_meV_per_magnetic_atom": -2.3}, {"order": "spins opposed in half of the Eu–Eu pairs at 5.23 Å and none at 8.72 Å", "energy_meV_per_magnetic_atom": -2.0}, {"order": "parallel spins", "energy_meV_per_magnetic_atom": 0}]}, "structure": {"cell": {"a": 5.234, "c": 8.719}, "sites": [["Rb", "2g", 0, 0.5, 0.3576], ["Eu", "1a", 0, 0, 0], ["Mg", "1b", 0.5, 0.5, 0], ["Bi", "2g", 0, 0.5, 0.7936]], "relaxed_in": "r²SCAN+rVV10", "starting_structure": "a calculated one from the Open Quantum Materials Database"}, "ground_state": {"method": "r²SCAN+rVV10", "program": "dft", "energy_above_hull_meV_per_atom": 6}, "notes_on_the_results": {"notes": ["By their coarse meshes of k-points, the list's energies can be several meV off.", "Spins are opposed in all of the Eu–Eu pairs at 5.23 Å and in none at 7.40 Å. The spins form alternating (111) layers, 3.4 Å apart.", "This is the lowest state found from six collinear starts. The list's distances and energies, per Eu, are from rougher runs with fewer k-points, on the structure relaxed from parallel spins. With the full k-points, and relaxed only where that promised a gain, this state lies 7.0 meV per Eu below parallel spins. Relaxing this order promised next to no gain, so its structure is the one to which the parallel start relaxed. The list leaves out further states, from +0.3 up."]}}